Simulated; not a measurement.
{"formula": "C12H12Br2CdN2O2", "space_group": "P-1", "property": "orbital make-up of the electronic states", "method": {"name": "r²SCAN+rVV10, with Löwdin's projections of the states", "program": "our DFT code", "known_error": "In our tests on 61 crystals, our DFT code and VASP agreed within 0.05 eV on a centre and 1 point on a share nine times in ten, but another choice of orbitals often changes a share by 10 to 60% of itself, and typically moves a centre by 0.1 eV, or by 0.3 for an early metal's d and 0.7 for a metal's p."}, "notes": ["Our DFT code projects the states on free atoms' orbitals, made orthogonal by Löwdin's method, and our own script averages over energy, so counts and shares are approximate.", "A shell's centre is the mean energy of the middle 80% of its filled states, over all its element's atoms, and its marks are the means around their 10% and 90% points. Its count includes its share of the bonds, so a formally empty shell has one too.", "In our tests against measurement (in arXiv:1505.05245 and arXiv:2007.11150), r²SCAN put the d states of Zn and Cd 1.6 to 3.2 eV too high.", "Energies are from the valence-band top, and states are counted down to −12 eV, or −17 for Cd 4d. A shell may have gaps between its marks, so its centre is a mean and needn't be a level. Weight in a distant band can pull a mark far out, and the centre too.", "The shares of the highest filled and the lowest empty state are means over any states that are degenerate with them. Those within 0.3 eV can differ, since a flatter band nearby can outweigh that state.", "The rest of the states lies in shells that aren't named, such as most elements' outer s, or in no orbital, as between the atoms. Most metals' empty p shells aren't projected on, so their neighbours' counts and shares take in part of that weight.", "These states are calculated without spin–orbit coupling, which would split Br 4p.", "The remaining notes are on the crystal's structure and ground state.", "The gap in r²SCAN+rVV10 is typically 20 to 30% too narrow, by our tests."], "caution": "Some of these results are doubtful; see the notes after them.", "values": {"filled_shells": {"N 2p": {"electrons_per_atom": 3.7, "centre_eV": -3.47, "lower_mark_eV": -8.9, "upper_mark_eV": -0.5}, "H 1s": {"electrons_per_atom": 0.7, "centre_eV": -5.56, "lower_mark_eV": -10.2, "upper_mark_eV": -2.1}, "Cd 4d": {"electrons_per_atom": 10.0, "centre_eV": -6.82, "lower_mark_eV": -7.1, "upper_mark_eV": -6.4}, "C 2p": {"electrons_per_atom": 2.7, "centre_eV": -5.1, "lower_mark_eV": -9.6, "upper_mark_eV": -1.5}, "O 2p": {"electrons_per_atom": 4.4, "centre_eV": -4.75, "lower_mark_eV": -9.2, "upper_mark_eV": -0.9}, "Br 4p": {"electrons_per_atom": 5.6, "centre_eV": -1.13, "lower_mark_eV": -2.9, "upper_mark_eV": -0.3}}, "shares_within_0.3_eV_of_the_valence_band_top_percent": {"Br 4p": 47, "C 2p": 30, "N 2p": 13, "O 2p": 4, "H 1s": 4, "Cd 4d": 2, "the rest": 1}, "shares_within_0.3_eV_of_the_conduction_band_bottom_percent": {"C 2p": 69, "N 2p": 19, "O 2p": 4, "H 1s": 2, "Br 4p": 1, "the rest": 4}, "shares_of_the_highest_filled_state_percent": {"C 2p": 56, "Br 4p": 25, "N 2p": 13, "H 1s": 3, "O 2p": 2, "the rest": 1}, "shares_of_the_lowest_empty_state_percent": {"C 2p": 69, "N 2p": 18, "O 2p": 4, "H 1s": 3, "the rest": 5}}, "structure": {"cell": {"a": 4.011, "b": 7.966, "c": 9.972, "alpha": 83.56, "beta": 83.28, "gamma": 84.32}, "sites": [["N", "2i", 0.0224, 0.2136, 0.7972], ["H", "2i", 0.0359, 0.6003, 0.0653], ["H", "2i", 0.0717, 0.909, 0.6873], ["H", "2i", 0.1689, 0.4154, 0.332], ["H", "2i", 0.1951, 0.5907, 0.7535], ["H", "2i", 0.3896, 0.6125, 0.1505], ["H", "2i", 0.3374, 0.7063, 0.5263], ["Cd", "1a", 0, 0, 0], ["C", "2i", 0.0242, 0.508, 0.7216], ["C", "2i", 0.1151, 0.6182, 0.1634], ["C", "2i", 0.1921, 0.2382, 0.6802], ["C", "2i", 0.264, 0.9472, 0.6072], ["C", "2i", 0.3555, 0.1132, 0.5914], ["C", "2i", 0.409, 0.8349, 0.5164], ["O", "2i", 0.2161, 0.4004, 0.6263], ["Br", "2i", 0.4208, 0.188, 0.1024]], "relaxed_in": "r²SCAN+rVV10", "starting_structure": "a measured one from the Crystallography Open Database"}, "ground_state": {"method": "r²SCAN+rVV10", "program": "our DFT code", "energy_above_hull_meV_per_atom": 217, "magnetic_order": "none"}, "notes_on_the_results": {"notes": ["What a shell has below the lowest energy that is counted, as in the 2s bands of N, O and F, is left out, so its count can be short. That limit may run through a band here, so the marks and centres of H 1s may depend on it."]}, "run_times": {"this_property": ["Our DFT code, r²SCAN+rVV10 single point with density of states (31 atoms, 84 k-points, 588-point k-mesh for the density of states): 65 s on 16 vCPUs (AMD EPYC)."]}}